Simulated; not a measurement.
{"formula": "HfSnO4", "space_group": "I-4m2", "property": "second-order optical susceptibility", "method": {"name": "r²SCAN perturbation theory to third order, for the electrons at low frequency with the ions held", "program": "The DFT code for the response for the crystal's structure, with our own scripts for the figures over directions", "known_error": "In our tests on 17 crystals with gaps over 1.5 eV in r²SCAN, a main entry was typically 15% from the one measured with infrared light and at worst 3 times it, in NaNO₂, and small entries were far rougher."}, "notes": ["The response has local fields but no excitons, and keeps r²SCAN's own gap, which is about 3.8 eV on its k-mesh, though a mesh can miss the band edges.", "d is half of χ⁽²⁾, in Voigt's notation with x, y and z along a, b and c. Symmetry, and Kleinman's at low frequency, gives the entries that aren't listed, and all change sign in the inverted crystal.", "A powder's d is Kurtz and Perry's root mean square over orientations, which ignores phase matching. The largest d is a size, without its sign.", "Miller's ratio is the powder's d over the cube of the mean linear susceptibility.", "The values leave out spin–orbit coupling.", "The remaining notes are on the crystal's structure and ground state.", "The gap in r²SCAN is typically 20 to 30% too narrow, by our tests."], "structure": {"cell": {"a": 3.962, "c": 10.615}, "sites": [["Hf", "2a", 0, 0, 0], ["Sn", "2c", 0, 0.5, 0.25], ["O", "4e", 0, 0, 0.202], ["O", "4f", 0, 0.5, 0.0521]], "relaxed_in": "r²SCAN", "starting_structure": "a calculated one from the Alexandria database"}, "values": {"powder_d_pm_per_V": 0.1, "largest_d_with_pump_and_harmonic_polarised_alike_pm_per_V": 0.13, "light_polarised_for_that_d": "at θ = 55° from z and φ = 0° from x", "d_pm_per_V": {"d31": -0.12}, "refractive_indices_for_light_polarised": {"across c": 1.949, "along c": 1.963}, "miller_ratio_pm_per_V": 0.004}, "ground_state": {"method": "r²SCAN", "program": "dft", "energy_above_hull_meV_per_atom": 75, "magnetic_order": "none"}, "notes_on_the_results": {"notes": ["The structure was relaxed with older ones.", "The remaining notes are on the crystal's structure and ground state.", "Another structure of this formula, one from Alexandria in space group I4_1md, lies 26 meV per atom below the crystal."]}, "run_times": {"this_property": ["r²SCAN DFPT Raman tensors and χ⁽²⁾ with their ground state (6 atoms, 4×4×4 k-mesh, further k-points of its own for the field's response): 76 s on 16 vCPUs (Intel Xeon)."]}}